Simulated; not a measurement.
{"formula": "Sc3ZrBi4", "space_group": "Cmmm", "property": "plasma frequency and Fermi velocity", "method": {"name": "r²SCAN+rVV10", "program": "The DFT code and BoltzTraP2 26.3.1", "known_error": "In our tests on 28 metals, its plasma frequencies missed the measured ones by 13% in the median and were mostly too high, most of all in the magnets Fe and FeSn, at 1.7 and 2.6 times the measured."}, "notes": ["BoltzTraP2 interpolated the bands from 1183 irreducible k-points. The sums over the Fermi surface are at 300 K, without spin–orbit coupling. The plasma frequency is Drude's, unscreened. All electrons are taken to have one mean free path λ, which isn't calculated. Correlations that make electrons heavier are left out."], "values": {"plasma_frequency_eV": 3.37, "rms_fermi_velocity_1e5_m_per_s": 5.67, "resistivity_times_mean_free_path_1e-16_ohm_m2": 24.9, "lowest_plasma_frequency_eV": 3.27, "highest_plasma_frequency_eV": 3.44, "resistivity_times_mean_free_path_along_best_axis_1e-16_ohm_m2": 23.8, "resistivity_times_mean_free_path_along_worst_axis_1e-16_ohm_m2": 25.8}, "structure": {"cell": {"a": 8.462, "b": 11.949, "c": 4.212}, "sites": [["Sc", "2a", 0, 0, 0], ["Sc", "4f", 0.25, 0.25, 0.5], ["Zr", "2b", 0.5, 0, 0], ["Bi", "4h", 0.2485, 0, 0.5], ["Bi", "4i", 0, 0.2493, 0]], "relaxed_in": "r²SCAN+rVV10", "starting_structure": "a calculated one from the Alexandria database"}, "ground_state": {"method": "r²SCAN+rVV10", "program": "dft", "energy_above_hull_meV_per_atom": 43, "magnetic_order": "none"}, "notes_on_the_results": {"notes": ["The plasma frequency is 3.44 eV along c, 3.41 along b and 3.27 along a, with a root mean square of 3.37. On their own k-mesh, these sums have 0.36 states per eV and atom at the Fermi level.", "The resistivity times λ is 23.8 × 10⁻¹⁶ Ω m² along c, 25.2 along b and 25.8 along a, with a harmonic mean of 24.9."]}, "run_times": {"this_property": ["r²SCAN+rVV10 single point with band energies, 7 runs (8 atoms, 240 k-points): from 6 s (bands at 72 k-points) to 55 s (bands at 1,183 k-points) on 16 vCPUs (AMD EPYC), summing to 2.4 min.", "BoltzTraP2, band interpolation and Boltzmann transport, 4 runs (8 atoms, 5 bands): from 4 s (72 irreducible k-points) to 9 s (1,183 irreducible k-points) on 4 vCPUs (AMD EPYC), summing to 21 s.", "Together these used 40 vCPU-minutes."]}}